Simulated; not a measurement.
{"title": "AsH₂C(CH₃)₃(g) + CH₃* → AsHC(CH₃)₃* + CH₄(g), at a surface In atom on InP(110)", "sort": "exchange with a surface group", "process": "epitaxy on InP from the vapour, or its doping, pretreatment or contamination", "equation": "AsH₂C(CH₃)₃(g) + CH₃* → AsHC(CH₃)₃* + CH₄(g)", "surface": "InP(110): unreconstructed, and the face of cleavage rather than the usual one of growth. It is clean but for the reacting site. The site is two bonded surface atoms (In and P), of which the first bears CH₃ and the second H. The step takes place at the first of those two atoms. In the equation, * marks a group on the surface.", "molecules": ["tert-butylarsine"], "series": [{"series": "exchange with a surface group, as the reaction changes (crystal: InP; face: (110); cover of the other sites: none; other atom's group: H; at a surface In atom)", "what_changes": "the reaction", "here": "AsH₂C(CH₃)₃(g) + CH₃* → AsHC(CH₃)₃* + CH₄(g)"}, {"series": "exchange with a surface group, as the face changes (reaction: AsH₂C(CH₃)₃(g) + CH₃* → AsHC(CH₃)₃* + CH₄(g); crystal: InP; cover of the other sites: none; other atom's group: H; at a surface In atom)", "what_changes": "the face", "here": "(110)"}, {"series": "exchange with a surface group, as the crystal changes (reaction: AsH₂C(CH₃)₃(g) + CH₃* → AsHC(CH₃)₃* + CH₄(g); face: (110); cover of the other sites: none; other atom's group: H)", "what_changes": "the crystal", "here": "InP, at a surface In atom"}], "method": {"slab": "The slab has 5 atomic layers, and was built at the bulk's r²SCAN+rVV10 lattice constants. Its lowest layer is held, as is the underside's ending of H. The top's reconstruction and cover were chosen, and weren't tested against others. For this record DFT relaxed all but the 24 held atoms of the slab's 77 (In₃₀P₃₀CH₁₆), in a periodic cell of 12.49 by 11.77 Å at 90° (1.47 nm²) that is 27.5 Å high.", "dft": "Plane-wave PAW DFT in our DFT code, with a cutoff of 510 eV (around which the plane waves fade out), a 2×2 mesh of k-points shifted from Γ by 0.5 and 0.5 of a step, Gaussian smearing of 0.02 eV and a dipole correction. Each gas is one molecule in a box, at the same cutoff. Structures were converged on r²SCAN+rVV10's own forces, to 0.03 eV/Å unless a doubt says otherwise, by our optimiser, in which a learned potential only chooses the next point. Each energy is then a single point with a search for lower electronic states, magnetic ones included. The values in HSE06-D3(BJ), rev-vdW-DF2, RPBE and ωB97M-V are such single points on r²SCAN+rVV10's structures, and not those methods' own minima or saddles. RPBE has no dispersion term, so can put a state that dispersion binds, as it does a large adsorbed molecule, far too high.", "search": "Paths were searched with the potential PET-MAD (PET-MAD-S 1.6, learned from r²SCAN without spin), with D3(BJ) added. From 1 choice of reacting atoms it relaxed 144 poses with the bonds half made, tried to climb from 18 of them to saddles, and drove the bonds from 10 other starts, and found 12 paths, repeats included. 3 of the lowest paths were then tried in DFT. The record gives one that runs downhill from the gas if there is one, and otherwise the lowest, preferring those without side reactions. Each saddle has a negative curvature in DFT, and was followed down on both sides. A lower path, or another reaction altogether, may exist. Any barrier between the gas and the path's start wasn't searched for in DFT.", "zero_point_terms": "They are harmonic, from the vibrations of 13 atoms at and around the reacting bonds, with all the others held. Each is for r²SCAN+rVV10's own states, and needn't suit a method whose value is between others. None is given for a value whose free molecule isn't wholly among those atoms.", "warnings": "The optimiser's points go through the program's interface for dynamics, which can warn of a trajectory's energy whenever the search jumps to an unrelated structure. A real change of electronic state at a given structure shows against its single point, and is then listed as a doubt."}, "known_errors": ["This sort of step hasn't been checked against measurements. Where 17 of our saddles' energies from the gas were set against experiments, mostly for small molecules on silicon and metals, r²SCAN+rVV10 was off by 0.38 eV on average (70% of their mean size), and too low in 16. On the same structures the error was 0.30 eV (55%) in rev-vdW-DF2, 0.28 eV (51%) in RPBE.", "In 94 random steps of this kind, a second search with two to four times the tries found a path more than 0.1 eV lower, or one with no barrier, in 6, where barriers averaged 1.0 eV. Six slower ones hadn't ended, and neither search can find a mechanism that wasn't among its routes.", "On our structures, mostly of non-metals, VASP's single points repeated 133 of r²SCAN+rVV10's barriers to 0.008 eV on average (1% of their mean size), and 159 reaction energies to 0.012 eV (1%). A finer k-mesh moved such values by under 0.01 eV on average (under 1%), and by 0.17 eV at most.", "Energies are electronic ones, extrapolated to no smearing, with no zero-point, thermal or entropy terms and no spin–orbit coupling. They hold for this slab and coverage, and the slab's size wasn't varied for this case."], "reacting_bonds": {"site_and_mechanism": "the molecule's H atom bonds to the surface group's C atom, and the rest of the molecule stays on the surface", "bonds_to_form": ["H92–C74"], "bonds_to_break": ["As78–H92", "In8–C74"], "pairs_that_the_search_drew_together": ["As78–In8"]}, "outcome": "One saddle was found on the path.", "values": [{"quantity": "barrier", "definition": "The energy of the saddle less that of the path's start.", "eV": {"r²SCAN+rVV10": 1.03, "HSE06-D3(BJ)": 1.12, "rev-vdW-DF2": 1.01, "RPBE": 1.07, "ωB97M-V": 1.31}, "agreement": "The slab's 4 methods with dispersion span 0.30 eV, or 29% of r²SCAN+rVV10's value.", "zero_point_term_to_add_eV": {"r²SCAN+rVV10": -0.07}}, {"quantity": "saddle's energy from the gas", "definition": "The energy of the saddle less that of the reactants apart. It's negative where the saddle lies below the gas's level.", "eV": {"r²SCAN+rVV10": -0.05, "HSE06-D3(BJ)": -0.2, "rev-vdW-DF2": 0.11, "RPBE": 0.97, "ωB97M-V": 0.16}, "agreement": "The slab's 4 methods with dispersion disagree on the sign, and span 0.36 eV. RPBE, without dispersion, has the opposite sign to r²SCAN+rVV10."}, {"quantity": "reverse barrier", "definition": "The energy of the saddle less that of the path's end.", "eV": {"r²SCAN+rVV10": 1.34, "HSE06-D3(BJ)": 1.36, "rev-vdW-DF2": 1.39, "RPBE": 1.52, "ωB97M-V": 1.57}, "agreement": "The slab's 4 methods with dispersion span 0.23 eV, or 17% of r²SCAN+rVV10's value.", "zero_point_term_to_add_eV": {"r²SCAN+rVV10": -0.13}}, {"quantity": "adsorption energy", "definition": "The energy of the path's start less that of the reactants apart. It's negative where the gas binds, before it reacts. Only places near the reacting sites were searched.", "eV": {"r²SCAN+rVV10": -1.08, "HSE06-D3(BJ)": -1.32, "rev-vdW-DF2": -0.9, "RPBE": -0.1, "ωB97M-V": -1.15}, "agreement": "The slab's 4 methods with dispersion agree on the sign, and span 0.42 eV, or 39% of r²SCAN+rVV10's value. RPBE, without dispersion, has the same sign as r²SCAN+rVV10."}, {"quantity": "reaction energy", "definition": "The energy of the products apart less that of the reactants apart. It's negative where the step releases energy. The surface after was relaxed from this path's end, and may not be in its lowest form.", "eV": {"r²SCAN+rVV10": -1.14, "HSE06-D3(BJ)": -1.28, "rev-vdW-DF2": -1.1, "RPBE": -0.74, "ωB97M-V": -1.12}, "agreement": "The slab's 4 methods with dispersion agree on the sign, and span 0.18 eV, or 16% of r²SCAN+rVV10's value. RPBE, without dispersion, has the same sign as r²SCAN+rVV10."}, {"quantity": "reaction energy to the lowest product found", "definition": "The same equation's energy, to the lowest product of a separate search over sites and conformers, which a learned potential proposed and DFT relaxed. No path to that product was calculated. This case's series take this value. In it In8 is bonded to P5, P20, As78 and P4; As78 is bonded to H93, C79 and In8.", "eV": {"r²SCAN+rVV10": -1.21, "HSE06-D3(BJ)": -1.37, "rev-vdW-DF2": -1.19, "RPBE": -0.81, "ωB97M-V": -1.2}, "agreement": "The slab's 4 methods with dispersion agree on the sign, and span 0.18 eV, or 15% of r²SCAN+rVV10's value. RPBE, without dispersion, has the same sign as r²SCAN+rVV10."}, {"quantity": "reaction energy before anything leaves", "definition": "The energy of the path's end less that of the reactants apart.", "eV": {"r²SCAN+rVV10": -1.39, "HSE06-D3(BJ)": -1.56, "rev-vdW-DF2": -1.28, "RPBE": -0.55, "ωB97M-V": -1.41}, "agreement": "The slab's 4 methods with dispersion agree on the sign, and span 0.28 eV, or 20% of r²SCAN+rVV10's value. RPBE, without dispersion, has the same sign as r²SCAN+rVV10."}, {"quantity": "desorption energy of what leaves", "definition": "The energy of the products apart less that of the path's end. It includes the surface's relaxation afterwards, and no barrier to it was searched for.", "eV": {"r²SCAN+rVV10": 0.25, "HSE06-D3(BJ)": 0.28, "rev-vdW-DF2": 0.18, "RPBE": -0.19, "ωB97M-V": 0.29}, "agreement": "The slab's 4 methods with dispersion agree on the sign, and span 0.11 eV, or 44% of r²SCAN+rVV10's value. RPBE, without dispersion, has the opposite sign to r²SCAN+rVV10.", "zero_point_term_to_add_eV": {"r²SCAN+rVV10": -0.03}}], "rate_constants": {"about": "log₁₀ of rates in s⁻¹ over one saddle at one site, by harmonic transition-state theory. Each takes its method's energies, and r²SCAN+rVV10's quantum vibrations of the atoms that the zero-point terms cover, with those under 50 cm⁻¹ raised to that. The spread is that of the methods with dispersion. It isn't the whole error, since tunnelling, other paths, anharmonic motion and the other atoms' entropy are left out. None is given where a barrier is too low for the theory, or from a molecule that the method binds by under 3kT. They haven't been checked against measurements, and aren't rates of growth or etching.", "tables": [{"of": "From the path's start over the saddle. The molecule can desorb instead, so this doesn't rank gases by how readily they react.", "rates": [{"celsius": 400, "log10_per_second": {"r²SCAN+rVV10": 4.9, "HSE06-D3(BJ)": 4.2, "rev-vdW-DF2": 5.0, "RPBE": null, "ωB97M-V": 2.8}, "spread_in_decades": 2.2}, {"celsius": 550, "log10_per_second": {"r²SCAN+rVV10": 6.2, "HSE06-D3(BJ)": 5.7, "rev-vdW-DF2": 6.3, "RPBE": null, "ωB97M-V": 4.5}, "spread_in_decades": 1.8}, {"celsius": 700, "log10_per_second": {"r²SCAN+rVV10": 7.1, "HSE06-D3(BJ)": 6.7, "rev-vdW-DF2": 7.2, "RPBE": null, "ωB97M-V": 5.7}, "spread_in_decades": 1.5}]}, {"of": "Backwards from the path's end over the saddle. The molecule can desorb instead, so this doesn't rank gases by how readily they react.", "rates": [{"celsius": 400, "log10_per_second": {"r²SCAN+rVV10": 2.0, "HSE06-D3(BJ)": 1.9, "rev-vdW-DF2": null, "RPBE": null, "ωB97M-V": 0.3}}, {"celsius": 550, "log10_per_second": {"r²SCAN+rVV10": 3.7, "HSE06-D3(BJ)": 3.5, "rev-vdW-DF2": null, "RPBE": null, "ωB97M-V": 2.2}}, {"celsius": 700, "log10_per_second": {"r²SCAN+rVV10": null, "HSE06-D3(BJ)": null, "rev-vdW-DF2": null, "RPBE": null, "ωB97M-V": 3.6}}]}]}, "states": {"about": "All of these are r²SCAN+rVV10's, unless a key names another method. An atom's number is its place in the cell, and a bonded neighbour is any atom within about 1.3 times the sum of the covalent radii, which at a saddle can be a mere contact. Energies count from the surface before the step, with any arriving gas far away. An imaginary wavenumber is from DFT's curvature along a direction that the optimiser's model gave, so its size is a lower limit. Stiff vibrations are the harmonic ones above 1300 cm⁻¹, of the atoms around the reacting bonds alone. A slab's gap and edges are those of the whole thin slab at its k-points, surface states and underside included, so they aren't the material's own. Those points omit Γ, so they can overstate even the slab's gap, and serve only to compare states. Where a molecule has no bound empty level, its LUMO is a state of its box. The dipole is the whole cell's, and is positive where its positive end is on top.", "in_order": [{"state": "the surface before the step", "is": "a minimum", "lengths_Å": {"In8–C74": 2.16}, "stiff_vibrations_per_cm": [1443, 1449, 2390, 3030, 3129, 3132], "bonded_neighbours_Å": {"In8": "C74 2.16, P5 2.55, P20 2.59, P4 2.68", "C74": "H75 1.09, H77 1.09, H76 1.09, In8 2.16"}, "bader_charges_e": {"In8": 1.05, "C74": -0.37}, "gap_eV": {"r²SCAN+rVV10": 2.01, "HSE06-D3(BJ)": 2.43}, "band_edges_from_the_vacuum_eV": {"r²SCAN+rVV10": {"highest_filled": -5.5, "lowest_empty": -3.49}, "HSE06-D3(BJ)": {"highest_filled": -5.73, "lowest_empty": -3.29}}, "dipole_e_Å": 0.06}, {"state": "the arriving gas", "is": "a molecule of AsC₄H₁₁", "lengths_Å": {"As78–H92": 1.52}, "stiff_vibrations_per_cm": [2159, 2173], "bonded_neighbours_Å": {"As78": "H93 1.52, H92 1.52, C79 2.01", "H92": "As78 1.52"}, "bader_charges_e": {"As78": 0.73, "H92": -0.27}, "homo_lumo_gap_eV": {"r²SCAN+rVV10": 5.76, "HSE06-D3(BJ)": 5.99}}, {"state": "the path's start", "is": "a minimum", "energy_eV": -1.08, "lengths_Å": {"H92–C74": 4.38, "As78–H92": 1.5, "In8–C74": 2.17, "As78–In8": 5.05}, "stiff_vibrations_per_cm": [1441, 1450, 2220, 2248, 2381, 3021, 3116, 3121], "bonded_neighbours_Å": {"In8": "C74 2.17, P5 2.55, P20 2.58, P4 2.65", "C74": "H77 1.09, H75 1.09, H76 1.09, In8 2.17", "As78": "H92 1.50, H93 1.51, C79 2.00, In7 2.79", "H92": "As78 1.50"}, "bader_charges_e": {"In8": 1.05, "C74": -0.37, "As78": 0.68, "H92": -0.19, "sum over the atoms from the gas": 0.17}, "gap_eV": {"r²SCAN+rVV10": 2.03, "HSE06-D3(BJ)": 2.46}, "dipole_e_Å": 0.69, "other_bonds_since_the_reactants": "In7–As78 formed"}, {"state": "the saddle", "is": "a saddle", "energy_eV": -0.05, "lengths_Å": {"H92–C74": 1.48, "As78–H92": 1.8, "In8–C74": 2.36, "As78–In8": 3.9}, "angles_deg": {"As78–H92–C74": 162, "In8–C74–H92": 77}, "imaginary_wavenumber_per_cm": 1128, "stiff_vibrations_per_cm": [1309, 1432, 1470, 2179, 2391, 2924, 3037, 3120], "bonded_neighbours_Å": {"In8": "C74 2.36, P5 2.53, P20 2.55, P4 2.58", "C74": "H76 1.09, H75 1.09, H77 1.10, In8 2.36", "As78": "H93 1.52, H92 1.80, C79 2.01, In7 2.66", "H92": "As78 1.80"}, "bader_charges_e": {"In8": 1.05, "C74": -0.42, "As78": 0.31, "H92": 0.15}, "gap_eV": {"r²SCAN+rVV10": 2.08, "HSE06-D3(BJ)": 2.5}, "dipole_e_Å": 0.52, "other_bonds_since_the_reactants": "In7–As78 formed"}, {"state": "the path's end", "is": "a minimum", "energy_eV": -1.39, "lengths_Å": {"H92–C74": 1.09, "As78–H92": 3.35, "In8–C74": 3.04, "As78–In8": 4.94}, "bonded_neighbours_Å": {"In8": "P5 2.47, P20 2.50, P4 2.54", "C74": "H77 1.09, H75 1.09, H76 1.09, H92 1.09", "As78": "H93 1.53, C79 2.03, In7 2.63", "H92": "C74 1.09"}, "bader_charges_e": {"In8": 0.94, "C74": -0.05, "As78": 0.26, "H92": -0.01}, "gap_eV": {"r²SCAN+rVV10": 1.99, "HSE06-D3(BJ)": 2.42}, "dipole_e_Å": 0.2, "other_bonds_since_the_reactants": "In7–As78 formed"}, {"state": "the surface after the step", "is": "a minimum", "lengths_Å": {"As78–In8": 4.78}, "stiff_vibrations_per_cm": [2113, 2392], "bonded_neighbours_Å": {"In8": "P5 2.47, P20 2.49, P4 2.53", "As78": "H93 1.53, C79 2.03, In7 2.62"}, "bader_charges_e": {"In8": 0.89, "As78": 0.26}, "gap_eV": {"r²SCAN+rVV10": 1.97, "HSE06-D3(BJ)": 2.4}, "band_edges_from_the_vacuum_eV": {"r²SCAN+rVV10": {"highest_filled": -5.4, "lowest_empty": -3.43}, "HSE06-D3(BJ)": {"highest_filled": -5.65, "lowest_empty": -3.25}}, "dipole_e_Å": 0.11, "other_bonds_since_the_reactants": "In7–As78 formed"}, {"state": "the leaving gas", "is": "a molecule of CH₄", "lengths_Å": {"H92–C74": 1.09}, "bonded_neighbours_Å": {"C74": "H77 1.09, H75 1.09, H76 1.09, H92 1.09", "H92": "C74 1.09"}, "bader_charges_e": {"C74": 0.02, "H92": -0.01}, "homo_lumo_gap_eV": {"r²SCAN+rVV10": 9.74, "HSE06-D3(BJ)": 10.18}}]}, "structures": {"about": "Positions in Å of the reacting groups and the atoms that hold them, with the vacuum along +z. The slab is periodic in its plane, so two bonded atoms may be printed a cell apart. The minima and saddles are r²SCAN+rVV10's.", "the path's start": "P4 2.11 4.46 15.62; P5 6.23 4.11 16.00; In7 -0.18 5.60 15.52; In8 4.36 5.84 15.90; P20 4.17 7.22 13.73; C74 4.16 7.03 17.71; H75 3.40 7.80 17.57; H76 3.89 6.38 18.55; H77 5.11 7.52 17.93; As78 -0.11 7.21 17.80; C79 -1.56 7.17 19.18; C80 -2.91 7.18 18.48; H81 -3.71 7.21 19.23; H82 -3.03 8.04 17.82; H83 -3.04 6.26 17.89; C84 -1.37 5.89 19.98; H85 -2.17 5.81 20.72; H86 -1.43 5.00 19.34; H87 -0.42 5.87 20.51; C88 -1.41 8.41 20.06; H89 -2.16 8.38 20.85; H90 -0.42 8.45 20.54; H91 -1.55 9.32 19.49; H92 0.10 8.68 17.57; H93 1.09 6.97 18.68", "the saddle": "P4 2.06 4.38 15.52; P5 6.22 4.14 16.02; In7 -0.18 5.73 15.68; In8 4.27 5.71 15.71; P20 4.16 7.26 13.69; C74 4.32 7.11 17.61; H75 3.98 8.15 17.70; H76 4.39 6.63 18.58; H77 5.36 7.23 17.25; As78 1.12 6.68 17.80; C79 0.30 7.67 19.35; C80 -1.15 7.23 19.47; H81 -1.61 7.71 20.34; H82 -1.73 7.52 18.59; H83 -1.24 6.15 19.59; C84 1.09 7.29 20.59; H85 0.69 7.84 21.46; H86 1.02 6.22 20.81; H87 2.15 7.56 20.49; C88 0.38 9.17 19.10; H89 -0.06 9.70 19.95; H90 1.41 9.51 18.98; H91 -0.18 9.46 18.20; H92 2.88 6.82 17.45; H93 1.14 5.33 18.47", "the path's end": "P4 2.03 4.44 15.59; P5 6.26 4.10 15.99; In7 -0.23 5.84 15.93; In8 4.33 5.49 15.34; P20 4.16 7.31 13.64; C74 4.44 7.20 17.86; H75 4.27 7.86 18.71; H76 4.36 6.16 18.21; H77 5.43 7.39 17.45; As78 0.56 6.82 18.24; C79 -1.11 7.33 19.28; C80 -2.41 6.95 18.58; H81 -3.27 7.26 19.20; H82 -2.51 7.46 17.62; H83 -2.48 5.87 18.42; C84 -1.02 6.64 20.63; H85 -1.83 6.99 21.28; H86 -1.12 5.56 20.54; H87 -0.08 6.85 21.13; C88 -1.04 8.85 19.46; H89 -1.90 9.19 20.04; H90 -0.13 9.14 20.01; H91 -1.05 9.37 18.51; H92 3.66 7.43 17.13; H93 0.54 5.36 18.69"}, "run_times": ["relaxations with the learned potential PET-MAD and D3(BJ) (77 atoms): 29 s on 8 vCPUs (AMD EPYC).", "search for the step's paths with the learned potential PET-MAD and D3(BJ), 2 runs (93 atoms): 837 to 1,067 s each on 16 vCPUs (Intel Xeon).", "r²SCAN+rVV10 relaxation in our DFT code, with the learned potential PET-MAD choosing the steps, 10 runs (77 to 93 atoms): 63 to 377 s each on 16 vCPUs (AMD EPYC, Intel Xeon).", "r²SCAN+rVV10 single point in our DFT code, with a search for lower electronic states, 13 runs (77 to 93 atoms): 99 to 342 s each on 16 vCPUs (AMD EPYC, Intel Xeon, Intel Xeon Platinum 8375C).", "r²SCAN+rVV10 relaxation of a molecule in our DFT code, with the learned potential PET-MAD choosing the steps, 2 runs (5 to 16 atoms): 24 to 36 s each on 8 vCPUs (AMD EPYC).", "r²SCAN+rVV10 single point of a molecule in our DFT code, with a search for lower electronic states, 2 runs (5 to 16 atoms): 19 to 24 s each on 8 vCPUs (AMD EPYC).", "r²SCAN+rVV10 search for saddles and their ends in our DFT code, with the learned potential PET-MAD choosing the steps (93 atoms): 1,192 s on 16 vCPUs (Intel Xeon).", "search for the lowest product with the learned potential PET-MAD and D3(BJ), 2 runs (93 atoms): 346 to 445 s each on 16 vCPUs (AMD EPYC).", "rev-vdW-DF2 single point in our DFT code, with a search for lower electronic states, 2 runs (77 to 88 atoms): 66 to 140 s each on 16 vCPUs (AMD EPYC, AMD EPYC 9755).", "RPBE single point in our DFT code, with a search for lower electronic states, 2 runs (77 to 88 atoms): 58 to 92 s each on 16 vCPUs (AMD EPYC).", "HSE06-D3(BJ) single point in our DFT code, with a search for lower electronic states, 2 runs (77 to 88 atoms): 22 to 31 s each on one H100.", "ωB97M-V single point in our DFT code, with a search for lower electronic states, 2 runs (77 to 88 atoms): 65 to 71 s each on one H100.", "rev-vdW-DF2 single point of a molecule in our DFT code, with a search for lower electronic states, 2 runs (5 to 16 atoms): 11 to 18 s each on 8 vCPUs (AMD EPYC).", "RPBE single point of a molecule in our DFT code, with a search for lower electronic states, 2 runs (5 to 16 atoms): 7 to 15 s each on 8 vCPUs (AMD EPYC).", "HSE06-D3(BJ) single point of a molecule in our DFT code, with a search for lower electronic states, 2 runs (5 to 16 atoms): 12 to 27 s each on 8 vCPUs (AMD EPYC).", "ωB97M-V single point of a molecule in our DFT code, with a search for lower electronic states, 2 runs (5 to 16 atoms): 43 to 60 s each on 8 vCPUs (AMD EPYC).", "rev-vdW-DF2 single points on 4 structures in our DFT code, with a search for lower electronic states (93 atoms): 331 s on 16 vCPUs (AMD EPYC).", "RPBE single points on 4 structures in our DFT code, with a search for lower electronic states (93 atoms): 321 s on 16 vCPUs (AMD EPYC).", "HSE06-D3(BJ) single points on 4 structures in our DFT code, with a search for lower electronic states (93 atoms): 88 s on one H100.", "ωB97M-V single points on 4 structures in our DFT code, with a search for lower electronic states (93 atoms): 303 s on one H100.", "r²SCAN+rVV10 force constants by finite differences in our DFT code, 5 runs (77 to 93 atoms): 538 to 2,143 s each on 16 vCPUs (AMD EPYC, Intel Xeon).", "r²SCAN+rVV10 force constants by finite differences in our DFT code, 2 runs (5 to 16 atoms): 74 to 85 s each on 8 vCPUs (AMD EPYC)."]}